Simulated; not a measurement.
{"formula": "Zn2GeSiN4", "space_group": "P2_1", "property": "point defect", "of": {"defect": "Si on Ge's site"}, "method": {"name": "HSE06 supercell at one k-point, with the atoms held where r²SCAN left them after a search in PBEsol, and corrected for its size", "program": "VASP 6.6.1, with our DFT code for the band gap and the permittivities, and pydefect 0.10.1 for the correction"}, "notes": ["Charges from +2 to −2 were calculated, in a supercell of 64 atoms whose images lie 9.7 Å apart. There, at one mean-value k-point, away from Γ, VASP relaxed 15 defect structures with PBEsol, and then, with r²SCAN, the best at each charge that the defect held. A relaxation stops, often at its first step in the second functional, once it is predicted to gain under 4 meV more in the first or 8 meV in the second, and that gain is counted. One that runs out of steps may have up to 50 meV left. The size correction (after Kumagai and Oba) uses a static permittivity of 9.3 to 10.1 by axis.", "VASP then ran HSE06 on one of the defect's structures and on the perfect cell, with the atoms held. Those are the states that were stable in r²SCAN or might become so, and the hybrid hasn't tested any other charge. The valence-band top is the perfect cell's highest level, moved by r²SCAN's step from its k-point to the true top, and the gap of 4.2 eV is HSE06's by our DFT code.", "An electron that might trap itself beside it wasn't sought. Only the nearest neighbours are listed, so longer bonds may be left out.", "The remaining notes are on the crystal's structure and ground state.", "The gap in r²SCAN is typically 20 to 30% too narrow, by our tests."], "caution": "Some of these results are doubtful; see the notes after them.", "structure": {"cell": {"a": 5.343, "b": 5.098, "c": 6.342, "beta": 90.25}, "sites": [["Zn", "2a", 0.0787, 0, 0.3721], ["Zn", "2a", 0.4106, 0.5009, 0.8788], ["Ge", "2a", 0.4245, 0.503, 0.3704], ["Si", "2a", 0.0742, -0.0011, 0.8786], ["N", "2a", 0.0573, 0.3423, 0.9035], ["N", "2a", 0.091, 0.4007, 0.3482], ["N", "2a", 0.3864, 0.8991, 0.8603], ["N", "2a", 0.4361, 0.8653, 0.3879]], "relaxed_in": "r²SCAN", "starting_structure": "a calculated one from the Materials Project"}, "values": {"host_band_gap_eV": 4.16, "stable_charges": [0], "transition_levels": []}, "ground_state": {"method": "r²SCAN", "program": "our DFT code", "energy_above_hull_meV_per_atom": 6, "magnetic_order": "none"}, "notes_on_the_results": {"notes": ["The defect is neutral at every Fermi level, with no level found in the gap. No positive state was found to be stable in the gap. No negative state was found to be stable in the gap.", "Counting from the valence-band top, the study from r²SCAN's energies, in the same gap, has no level in the gap.", "At a charge of 0, it has 4 N at 1.75 Å, where Ge had 4 N at 1.85 Å.", "HSE06 often makes so wide a gap too narrow, by a few tenths of an eV or, in the widest, by over 2 eV, so levels may lie further from one edge or both than is given, and one just inside the true gap may be missed."], "on_the_method": {"known_error": "This sort of defect wasn't checked systematically, but donors' levels deeper than 0.1 eV were 0.3 eV from measured ones on average, and anion vacancies' 0.5 eV."}}, "run_times": {"this_property": ["Our DFT code, r²SCAN single point (16 atoms, 54 k-points): 17 s on 4 vCPUs (Intel Xeon Platinum 8259CL).", "Our DFT code, HSE06 single point with band energies (16 atoms, 36 k-points, bands at 3 k-points): 67 s on 16 vCPUs (Intel Xeon).", "Our DFT code, r²SCAN single point with band energies (16 atoms, 108 k-points, bands at 4 k-points): 25 s on 4 vCPUs (Intel Xeon 6975P-C).", "Our DFT code, r²SCAN DFPT Γ-point phonons, permittivity and Born charges with their ground state (16 atoms, 54 k-points, further k-points of its own for the field's response): 1.7 min on 4 vCPUs (Intel Xeon 6975P-C).", "pydefect, finite-size charge corrections, 14 runs: 1 to 5 s each on 4 vCPUs, summing to 36 s.", "Its runs, timed or not, include those on the perfect crystal, and the semilocal search for the defect's structures."]}}